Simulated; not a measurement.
{"formula": "NaCu2RuCl8", "space_group": "P-1", "property": "refractive index and optical absorption", "method": {"name": "r²SCAN+rVV10 by independent particles, moved to HSE06's gap, without excitons, local fields, phonons or spin–orbit coupling", "program": "dft", "known_error": "Our tests don't cover a spectrum that fails its checks."}, "notes": ["The remaining notes are on the crystal's structure and ground state.", "r²SCAN binds monovalent Cu in halides too weakly against divalent Cu and the metal, by 0.3 to 0.5 eV for each Cu atom in our tests against measurement. So it makes the real CuCl, CuBr and CuI unstable, and halides with less Cu too stable.", "Without a U, the gap in r²SCAN+rVV10 of a compound with moments on an open d shell can be several times too narrow.", "r²SCAN+rVV10 can choose the wrong magnetic order, or give one to a crystal that really has none."], "caution": "Some of these results are doubtful; see the notes after them.", "structure": {"cell": {"a": 5.947, "b": 6.264, "c": 7.801, "alpha": 70.08, "beta": 89.07, "gamma": 76.84}, "sites": [["Na", "1a", 0, 0, 0], ["Cu", "2i", 0.468, 0.334, 0.1882], ["Ru", "1b", 0, 0, 0.5], ["Cl", "2i", 0.0902, 0.2597, 0.22], ["Cl", "2i", 0.1167, 0.2137, 0.654], ["Cl", "2i", 0.3764, 0.7659, 0.5298], ["Cl", "2i", 0.4493, 0.7275, 0.0745]], "relaxed_in": "r²SCAN+rVV10", "starting_structure": "a calculated one from the Alexandria database"}, "values": {"refractive_index_at_589_nm": null, "onset_of_direct_absorption_at_1_per_μm_eV": null}, "ground_state": {"method": "r²SCAN+rVV10", "program": "dft", "energy_above_hull_meV_per_atom": 44, "magnetic_order": "antiferromagnetic", "kind_of_order_is_decided_in_this_method": false}, "notes_on_the_results": {"notes": ["The unshifted direct gap is under 0.15 eV. The dipoles grow as one over that gap, and a shift doesn't shrink them, so the absorption near the edge can be far too high. So none of the figures in these notes is given as a value.", "Optical spectrum by independent particles, in the DFT code with r²SCAN+rVV10, without excitons, local fields, phonons or spin–orbit coupling. Every transition is moved up by 0.66 eV, which makes the least direct gap 0.79 eV, as in HSE06. The band gap in HSE06 is 0.72 eV, and without phonons nothing is absorbed between the two.", "The transition across r²SCAN+rVV10's least direct gap is weak: its Kane energy 2|p|²/m is 0.04 eV, as a mean over polarisations. No transition at that point up to 3.0 eV higher has a mean Kane energy of 1 eV. But absorption is strong just above that gap, from transitions at other k-points, so this one doesn't describe the edge, which is given no Kane energy.", "Averaged over polarisations, absorption reaches 1 per μm (10⁴ cm⁻¹) at 0.79 eV, which is 0.07 eV above the band gap of 0.72 eV, and 10 per μm at 0.80 eV. At 589 nm (2.10 eV) it is 8.8 per μm.", "Some polarisation reaches 1 per μm at 0.79 eV, and at 1.40 eV all of them do, a spread of 0.61 eV. The first polarisation lies at 52° from c and the last at 36° from c, 84° apart.", "Up to 8 eV, the mean ε₂, smoothed by 0.1 eV, has peaks of 12 at 0.9 eV, 3.6 at 3.2 eV, 2.9 at 5.5 eV and 2.5 at 6.8 eV.", "With the ions held, the mean permittivity is 8.54 in the static limit, for a long-wave index of 2.92 and a birefringence of 1.270. At 589 nm the mean refractive index is 1.84 (1.51 at 52° from a, 1.74 at 38° from a and 2.22 at 24° from b), with a birefringence of 0.704. That photon's energy lies above the direct gap, so the index there is the real part of a complex one, and can change fast with the wavelength. The mean index rises by 0.4865 from 656 to 486 nm, for an Abbe number of 1.7, which doesn't count, since the crystal absorbs at or near those wavelengths.", "Sunlight (AM1.5G) offers 59.6 mA/cm² above the band gap of 0.72 eV, of which a film 500 nm thick on a mirror, with no reflection at its front, absorbs 55.1 by direct transitions. With only the radiative loss of a perfect absorber with that gap, the film's efficiency would be 22.4%.", "The shift exceeds the gap that it corrects, so the strength of the absorption near the edge is uncertain. In a magnet one shift for all transitions is crude, and those within an ion's own shell, which colour many such crystals, are missing.", "The remaining notes are on the crystal's structure and ground state.", "The magnetic order is undecided, since the lowest states are too close to rank with confidence.", "The ground state leaves out spin–orbit coupling, which is strong on Ru, and can change or remove the moments, and with them the order and any gap."]}, "run_times": {"this_property": ["HSE06 single point with band energies, 3 runs (24 atoms, 20 k-points, spin-polarised): from 1.9 min to 2.3 min (both of those: bands at 12 k-points) on 32 vCPUs (Intel Xeon), summing to 6.3 min.", "PBEsol+U single point, 6 runs (24 atoms, 6 k-points, spin-polarised): 14 to 21 s each on 4 vCPUs (Intel Xeon), summing to 1.7 min.", "PBEsol+U search for the lowest filling of the orbitals (24 atoms, 6 k-points, spin-polarised, light settings): 3.3 min on 4 vCPUs (Intel Xeon).", "r²SCAN+rVV10 single point with independent-particle optics (24 atoms, 189 k-points, 229 bands, k·p interpolation between the k-points, spin-polarised): 4.6 min on 16 vCPUs (Intel Xeon).", "r²SCAN+rVV10 single point with independent-particle optics (24 atoms, 189 k-points, 1 k-point for the optics, 40 empty bands, spin-polarised): 2.6 min on 16 vCPUs (Intel Xeon).", "Together these used 5.6 vCPU-hours."]}}